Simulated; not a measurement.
{"formula": "LiBrO4·3H2O", "space_group": "P6_3mc", "property": "Seebeck coefficient against doping and temperature", "of": {"carriers": "electrons"}, "method": {"name": "Boltzmann equation at a constant relaxation time, on HSE06's bands with spin–orbit coupling, as our own script fitted them to its levels and r²SCAN's", "program": "The DFT code and BoltzTraP2 26.3.1", "known_error": "In our only tests with gaps over 1 eV in r²SCAN, on three oxides and TiCoSb, whose gaps reach 2.2 eV, it fell short of all 14 measured coefficients, typically by a third."}, "notes": ["BoltzTraP2 interpolated the bands from 43 k-points that symmetry leaves distinct, and misses further points near the edges by about 4 meV.", "Each mass is that of one parabolic band with as many electrons and the same conductivity or Seebeck coefficient.", "The values without an axis are for grains of all orientations side by side.", "While one sign of carrier conducts, the coefficient depends on how the relaxation time changes with energy, and not on its length. The second set of values has scattering in proportion to the density of states, which in doped crystals missed measurements by more, nearly always falling short, and sometimes had the wrong sign.", "The highest power factor is sought among the dopings of 10¹⁷ to 10²¹ per cm³ that give the coefficient the carriers' own sign, and leave the Fermi level within 0.5 eV of the gap.", "Doping only moves the Fermi level in the static crystal's bands, which is crude at 10²¹ per cm³. Phonon drag and polarons are left out, and whether the crystal can be so doped or so heated isn't calculated.", "The remaining notes are on the crystal's structure and ground state.", "The gap in r²SCAN+rVV10 is typically 20 to 30% too narrow, by our tests."], "values": {"net_doping_per_cm3": [1e+18, 1e+19, 1e+20, 1e+21], "seebeck_coefficient_microvolt_per_K": {"300 K": [-469, -274, -108, -27], "600 K": [-561, -364, -178, -49], "900 K": [-615, -417, -225, -68]}, "seebeck_coefficient_with_scattering_by_density_of_states_microvolt_per_K": {"300 K": [-415, -224, -70, 0], "600 K": [-505, -308, -127, -3], "900 K": [-555, -358, -168, -13]}, "seebeck_coefficient_by_axis_microvolt_per_K": {"a": {"300 K": [-469, -274, -107, -25], "600 K": [-560, -363, -178, -44], "900 K": [-612, -415, -223, -60]}, "c": {"300 K": [-470, -275, -108, -29], "600 K": [-563, -366, -180, -58], "900 K": [-619, -421, -230, -81]}}, "conductivity_over_relaxation_time_1e18_per_ohm_m_s": {"300 K": [0.032, 0.32, 3.0, 21], "600 K": [0.03, 0.3, 2.8, 20], "900 K": [0.027, 0.27, 2.5, 18]}, "conductivity_over_relaxation_time_by_axis_1e18_per_ohm_m_s": {"a": {"300 K": [0.032, 0.32, 3.0, 20], "600 K": [0.029, 0.29, 2.8, 19], "900 K": [0.026, 0.26, 2.5, 17]}, "c": {"300 K": [0.033, 0.33, 3.1, 22], "600 K": [0.031, 0.31, 2.9, 22], "900 K": [0.028, 0.28, 2.7, 20]}}, "fermi_level_above_the_conduction_band_bottom_eV": {"300 K": [-0.08, -0.01, 0.08, 0.35], "600 K": [-0.21, -0.09, 0.06, 0.34], "900 K": [-0.37, -0.19, 0.01, 0.32]}, "conductivity_mass_in_electron_masses": {"300 K": [0.87, 0.88, 0.93, 1.4], "600 K": [0.95, 0.95, 1.0, 1.4], "900 K": [1.1, 1.1, 1.1, 1.6]}, "seebeck_mass_in_electron_masses": {"300 K": [0.83, 0.83, 0.85, 0.88], "600 K": [0.85, 0.85, 0.86, 0.83], "900 K": [0.85, 0.85, 0.86, 0.77]}, "highest_power_factor_over_relaxation_time_1e10_W_per_m_K2_s": {"300 K": 3.6, "600 K": 9.3, "900 K": 15}, "doping_at_that_power_factor_per_cm3": {"300 K": 6e+19, "600 K": 2e+20, "900 K": 2e+20}, "seebeck_coefficient_at_that_power_factor_microvolt_per_K": {"300 K": -138, "600 K": -146, "900 K": -159}, "gap_of_these_bands_eV": 5.6}, "structure": {"cell": {"a": 7.719, "c": 5.309}, "sites": [["Li", "2a", 0, 0, 0], ["H", "12d", 0.0652, 0.3301, 0.2463], ["Br", "2b", "1/3", "2/3", 0.7861], ["O", "2b", "1/3", "2/3", 0.0908], ["O", "6c", 0.1209, 0.8791, 0.2498], ["O", "6c", 0.4475, 0.5525, 0.6802]], "relaxed_in": "r²SCAN+rVV10", "starting_structure": "a measured one from the Crystallography Open Database"}, "ground_state": {"method": "r²SCAN+rVV10", "program": "dft", "energy_above_hull_meV_per_atom": 93, "magnetic_order": "none"}, "notes_on_the_results": {"notes": ["The bands are r²SCAN's, corrected by a fit to HSE06's own levels at 39 k-points. Near the edges the fit misses a point that is left out of it by about 5 meV, on average.", "The bands have a gap of 5.60 eV, against a gap of 4.10 eV in r²SCAN with spin–orbit coupling.", "Within 0.3 eV of their bottom, the conduction bands have minima at Γ (one valley).", "The remaining notes are on the crystal's structure and ground state.", "Its volume ends 7% smaller than in the measured structure from which it began. The calculation leaves out thermal and zero-point expansion."]}, "run_times": {"this_property": ["r²SCAN single point, 2 runs (30 atoms): 11 s (45 k-points) and 18 s (175 k-points) on 4 vCPUs (AMD EPYC).", "r²SCAN single point with band energies (30 atoms, 45 k-points, bands at 43 k-points): 10 s on 16 vCPUs (AMD EPYC).", "r²SCAN single point with band energies (30 atoms, 45 k-points, bands at 8 k-points): 14 s on 4 vCPUs (AMD EPYC).", "r²SCAN+SOC single point with band energies, 3 runs (30 atoms, 45 k-points): from 17 s (bands at 9 k-points) to 77 s (bands at 54 k-points) on 16 vCPUs (Intel Xeon), summing to 2.1 min.", "Gaussian-process model of a hybrid's correction to the bands, 3 runs: 1 to 2 s each on 4 vCPUs (AMD EPYC), summing to 5 s.", "HSE06+SOC single point with band energies, 3 runs (30 atoms, 36 k-points, light settings): from 3.3 min to 3.9 min (both of those: bands at 9 k-points) on 32 vCPUs (Intel Xeon), summing to 11 min.", "BoltzTraP2, band interpolation and Boltzmann transport (30 atoms, 28 bands, 43 irreducible k-points): 7 s on 4 vCPUs (AMD EPYC).", "BoltzTraP2, band interpolation and search for valleys (30 atoms, 28 bands, 43 irreducible k-points): 2 s on 4 vCPUs (AMD EPYC).", "Together these used 6.3 vCPU-hours."]}}